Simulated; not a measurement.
{"material": "amorphous SiO₂/largely crystalline HfO₂ with an oxide layer of 75% Ca and 25% Zr", "family": "dipole layers between amorphous silica and largely crystalline hafnia", "design": {"dopant": "Ca", "codopant": "Zr", "share": 25}, "added_cations_1e14_per_cm2": {"Ca": 5.44, "Zr": 1.81}, "method": "Learned potentials made this structure. NEP89 quenched the two films, and PET-MAD relaxed them, and then, with every mass set to 25 u, melted the middle of the stack at 5000 K, held it at 3200 K for 4.5 ps, cooled it to 1400 K in 9 ps and then to 100 K, and relaxed it. r²SCAN at 500 eV (PAW, Γ point, dipole correction) then relaxed it for up to 12 steps, towards 0.12 eV/Å. Atoms tagged 0 stayed where the potentials put them, and those tagged 2 moved as one body. The undoped stacks' and crystalline oxides' values were calculated beforehand in the DFT code, with the same PAW files. A threshold shift is the vacuum step of a blank, which is the same stack with a layer of HfO₂, less this stack's.", "check_against_measurements": "This method missed its check: for six elements, differences between mean shifts were 0.32 V off, where 0.25 was allowed and predicting no change gives 0.44. That supports a large change's direction, and not its size. The other quantities are unchecked. No measured shift was compared for Ca. No measured shift was compared for Zr.", "limits": "There is no silicon channel, gate metal or fixed charge, and the layer was put at the interface by hand. The potentials have no explicit long-range electrostatics. PET-MAD's energies favour large dipoles more than r²SCAN's do, so it probably exaggerates differences between layers. The slab's free faces can set its gap. The melt's height is fixed by an assumed volume for each oxide, which the added thickness mostly repeats.", "note": "This is one small glass. Its step scatters from glass to glass by 0.6 to 1.2 V, depending on the layer, so only the mean of many is a prediction. A state's shares are as the DFT code divides it among the atoms, and another division would give other shares.", "zero_of_the_shifts": "The blank only adds HfO₂ to HfO₂, which should shift nothing, yet its vacuum step lies 0.26 ± 0.05 V from that of the stack with no layer, for an unknown cause. So the zero of these shifts is unsure by about that much, and those from the blank were mostly more negative than the measured ones.", "threshold_shift_of_all_cells_V": {"mean": -0.646, "standard_error": 0.07, "cells": 127, "mean_from_the_stack_with_no_layer": -0.382}, "r2SCAN": {"vacuum_step_hafnia_less_silica_eV": -1.845, "slab_gap_eV": 3.797, "highest_filled_state_shares": {"O": 0.95, "Si": 0.02, "Hf": 0.0, "Ca": 0.01, "Zr": 0.01}, "lowest_empty_state_shares": {"O": 0.39, "Si": 0.0, "Hf": 0.6, "Ca": 0.0, "Zr": 0.01}, "threshold_shift_V": 0.45, "largest_force_left_eV_per_angstrom": 0.084, "dopants": {"Ca": {"effective_coordination_number": 5.06, "oxygen_bond_angstrom": 2.386, "share_of_its_oxygens_on_Si": 0.62, "share_of_its_oxygens_on_Hf": 0.62}, "Zr": {"effective_coordination_number": 5.21, "oxygen_bond_angstrom": 2.076, "share_of_its_oxygens_on_Si": 0.5, "share_of_its_oxygens_on_Hf": 0.5}}, "Si_O_Si_bridges": 38, "oxygens_on_one_Si": 20, "O_O_bonds": 0}, "structure_from_the_learned_potentials": {"cell_angstrom": [10.5, 10.5, 29.0], "elements": "O O Si O Si O O O O O Si Si O O O O O O O Si O O Si O O O O O Si O O O O Si O Si O Si O O Si O O O Si O O O Si O Si Si Si Si Si O O O O O O O O O Si Si Si Si O Si O Si O O O Hf O O O O O O O Hf Hf O O O O O Hf Hf O O O O O O Hf Hf O O Hf O Hf O O Hf Hf O Hf Hf O O Hf O Hf O O Hf O O O O O O Hf O Hf O O Hf O O O Hf O Hf Hf O O Hf Hf O O O Ca O O O Ca Ca O Zr O O O Ca O Ca Ca Zr", "tags": "111011001000011111000100110010101011101010011011010000000011000001111111212212121112222111212211112111111221122112221222212122221122111211222112111111111111111111", "positions_angstrom": [[8.733, 2.55, 10.922], [10.172, 4.113, 9.445], [1.439, 0.757, 9.545], [2.556, 7.418, 8.904], [1.142, 2.47, 13.199], [6.867, 9.949, 15.278], [2.048, 0.667, 8.077], [3.734, 3.728, 6.144], [1.412, 9.668, 9.997], [0.396, 8.59, 7.86], [4.088, 7.032, 8.554], [5.14, 9.681, 7.025], [4.251, 5.845, 7.466], [6.894, 8.926, 10.581], [9.087, 9.93, 12.326], [5.591, 3.565, 15.13], [0.494, 7.223, 10.339], [9.716, 5.198, 11.7], [7.866, 5.01, 7.755], [4.957, 4.532, 6.828], [5.914, 10.472, 8.226], [10.411, 1.334, 9.384], [1.022, 4.642, 8.717], [4.654, 8.32, 7.764], [6.556, 0.362, 12.358], [8.194, 0.109, 9.474], [7.579, 8.41, 8.055], [7.849, 2.363, 8.494], [8.567, 6.927, 16.606], [9.134, 9.117, 5.983], [1.956, 7.292, 16.948], [1.551, 3.405, 7.805], [6.949, 4.515, 10.047], [1.189, 8.236, 9.208], [10.317, 9.558, 14.88], [0.533, 6.421, 11.819], [5.155, 4.882, 17.159], [7.139, 3.821, 8.574], [4.593, 4.337, 11.26], [9.204, 5.132, 5.612], [9.839, 3.753, 10.977], [6.347, 9.361, 5.949], [3.873, 10.435, 6.352], [2.185, 4.871, 9.754], [9.889, 0.036, 13.623], [7.524, 7.031, 5.868], [6.278, 6.027, 12.15], [1.966, 5.689, 12.198], [2.306, 0.413, 6.494], [0.772, 0.883, 13.265], [7.704, 5.474, 6.206], [7.001, 9.549, 9.05], [0.225, 5.644, 5.999], [2.143, 3.384, 6.264], [7.676, 8.526, 6.43], [5.615, 3.677, 8.045], [6.231, 4.824, 5.799], [2.024, 1.841, 5.76], [4.981, 6.536, 9.847], [2.709, 2.771, 13.102], [0.423, 7.21, 5.543], [0.58, 5.734, 7.593], [1.295, 9.807, 5.828], [1.266, 4.502, 5.435], [0.193, 8.676, 6.268], [5.771, 5.375, 10.781], [4.309, 4.318, 15.797], [8.823, 1.572, 9.56], [3.736, 5.659, 15.084], [6.58, 8.482, 14.62], [7.265, 8.395, 13.146], [7.454, 9.614, 12.011], [8.885, 6.962, 21.731], [8.912, 8.338, 17.394], [7.135, 9.715, 23.504], [5.388, 8.426, 23.125], [7.388, 8.341, 19.762], [1.889, 4.442, 21.541], [3.164, 8.376, 19.323], [3.639, 2.032, 23.563], [8.286, 4.303, 15.127], [5.28, 6.904, 18.736], [8.923, 1.272, 14.144], [8.891, 3.184, 23.129], [0.136, 0.598, 22.03], [5.393, 4.434, 21.544], [0.141, 2.032, 23.558], [3.348, 5.668, 19.93], [0.023, 5.915, 19.848], [6.836, 0.519, 19.809], [8.886, 8.427, 23.123], [5.348, 5.016, 19.306], [3.632, 9.716, 23.499], [7.136, 7.275, 23.551], [1.736, 9.962, 17.296], [0.453, 8.432, 18.972], [1.849, 1.769, 18.691], [7.222, 5.524, 20.009], [7.137, 5.843, 22.024], [6.907, 0.196, 17.123], [5.05, 8.054, 14.601], [10.452, 3.234, 19.756], [5.453, 8.682, 19.54], [0.088, 0.295, 19.91], [1.816, 6.81, 18.96], [3.634, 7.277, 23.55], [3.637, 4.472, 23.496], [2.019, 10.071, 19.299], [9.051, 9.255, 19.399], [0.132, 9.718, 23.495], [3.635, 5.846, 22.024], [9.438, 2.668, 15.469], [5.626, 9.245, 17.667], [7.141, 2.03, 23.565], [3.637, 0.598, 22.036], [0.138, 4.473, 23.492], [7.026, 3.902, 16.683], [5.391, 9.685, 21.546], [1.888, 6.965, 21.727], [5.391, 3.181, 23.131], [1.89, 1.713, 21.742], [7.488, 1.967, 16.199], [5.386, 6.959, 21.734], [8.056, 5.706, 17.543], [1.884, 9.688, 21.541], [8.889, 4.438, 21.541], [1.89, 3.184, 23.127], [5.39, 1.709, 21.749], [0.396, 8.598, 16.549], [7.433, 7.28, 15.456], [8.888, 1.713, 21.745], [7.138, 0.596, 22.038], [6.629, 3.38, 18.75], [0.358, 1.747, 16.512], [8.787, 0.278, 18.051], [1.886, 8.429, 23.12], [9.091, 3.376, 17.627], [5.347, 1.77, 19.311], [0.136, 5.848, 22.019], [7.141, 4.471, 23.499], [8.881, 9.688, 21.544], [10.254, 1.76, 18.396], [8.98, 4.691, 19.329], [0.137, 7.277, 23.546], [3.033, 3.45, 16.144], [0.449, 3.401, 14.344], [1.474, 5.218, 15.688], [4.05, 3.294, 19.494], [10.047, 6.683, 15.98], [5.211, 1.31, 17.421], [2.665, 1.397, 16.538], [4.166, 6.462, 13.043], [1.678, 4.928, 18.069], [2.056, 3.691, 19.529], [0.618, 3.091, 11.754], [10.398, 7.2, 13.036], [3.828, 0.417, 19.906], [4.378, 7.385, 16.656], [2.391, 1.772, 10.371], [8.363, 6.226, 13.306], [6.604, 1.701, 13.983], [2.774, 3.61, 11.192]]}, "structure_after_r2SCAN": {"cell_angstrom": [10.5, 10.5, 29.0], "elements": "O O Si O Si O O O O O Si Si O O O O O O O Si O O Si O O O O O Si O O O O Si O Si O Si O O Si O O O Si O O O Si O Si Si Si Si Si O O O O O O O O O Si Si Si Si O Si O Si O O O Hf O O O O O O O Hf Hf O O O O O Hf Hf O O O O O O Hf Hf O O Hf O Hf O O Hf Hf O Hf Hf O O Hf O Hf O O Hf O O O O O O Hf O Hf O O Hf O O O Hf O Hf Hf O O Hf Hf O O O Ca O O O Ca Ca O Zr O O O Ca O Ca Ca Zr", "tags": "111011001000011111000100110010101011101010011011010000000011000001111111212212121112222111212211112111111221122112221222212122221122111211222112111111111111111111", "positions_angstrom": [[8.64, 2.594, 10.87], [10.106, 4.18, 9.37], [1.412, 0.751, 9.541], [2.556, 7.418, 8.904], [0.635, 2.713, 13.181], [5.948, 10.323, 14.999], [2.048, 0.667, 8.077], [3.734, 3.728, 6.144], [1.412, 9.667, 9.998], [0.396, 8.59, 7.86], [4.088, 7.032, 8.554], [5.14, 9.681, 7.025], [4.251, 5.845, 7.466], [6.644, 8.967, 10.52], [8.557, 10.169, 12.199], [4.666, 3.982, 14.83], [0.45, 7.274, 10.369], [9.486, 5.33, 11.583], [7.866, 5.01, 7.755], [4.957, 4.532, 6.828], [5.914, 10.472, 8.226], [10.384, 1.327, 9.387], [1.022, 4.642, 8.717], [4.654, 8.32, 7.764], [5.993, 0.542, 12.094], [8.182, 0.087, 9.495], [7.579, 8.41, 8.055], [7.849, 2.363, 8.494], [7.559, 7.309, 16.397], [9.134, 9.117, 5.983], [0.97, 7.694, 16.689], [1.551, 3.405, 7.805], [6.879, 4.505, 10.061], [1.189, 8.236, 9.208], [9.379, 9.932, 14.76], [0.366, 6.409, 11.799], [4.257, 5.253, 16.89], [7.139, 3.821, 8.574], [4.509, 4.213, 11.315], [9.204, 5.132, 5.612], [9.651, 3.879, 10.872], [6.347, 9.361, 5.949], [3.873, 10.435, 6.352], [2.174, 4.829, 9.772], [9.166, 0.43, 13.503], [7.524, 7.031, 5.868], [6.087, 6.038, 12.157], [1.761, 5.611, 12.138], [2.306, 0.413, 6.494], [0.124, 1.172, 13.289], [7.704, 5.474, 6.206], [7.001, 9.549, 9.05], [0.225, 5.644, 5.999], [2.143, 3.384, 6.264], [7.676, 8.526, 6.43], [5.615, 3.677, 8.045], [6.231, 4.824, 5.799], [2.024, 1.841, 5.76], [4.872, 6.47, 9.882], [2.236, 2.82, 13.249], [0.423, 7.21, 5.543], [0.58, 5.734, 7.593], [1.295, 9.807, 5.828], [1.266, 4.502, 5.435], [0.193, 8.676, 6.268], [5.653, 5.306, 10.808], [3.396, 4.734, 15.536], [8.797, 1.559, 9.562], [2.935, 6.119, 14.826], [5.744, 8.836, 14.369], [6.723, 8.648, 13.079], [6.954, 9.813, 11.907], [7.794, 7.403, 21.438], [7.916, 8.678, 17.217], [6.045, 10.156, 23.211], [4.297, 8.867, 22.832], [6.264, 8.828, 19.469], [0.799, 4.883, 21.248], [2.11, 8.807, 19.105], [2.549, 2.473, 23.27], [7.438, 4.722, 14.865], [4.18, 7.364, 18.386], [8.142, 1.68, 13.813], [7.801, 3.624, 22.836], [-0.954, 1.039, 21.737], [4.303, 4.875, 21.251], [-0.95, 2.473, 23.265], [2.299, 6.099, 19.649], [-1.068, 6.345, 19.566], [5.804, 1.007, 19.563], [7.795, 8.868, 22.83], [4.311, 5.481, 18.987], [2.542, 10.157, 23.206], [6.046, 7.715, 23.258], [0.791, 10.382, 17.028], [-0.555, 8.867, 18.676], [0.798, 2.192, 18.425], [6.149, 6.001, 19.719], [6.046, 6.284, 21.732], [5.897, 0.651, 16.794], [4.218, 8.471, 14.134], [9.395, 3.642, 19.491], [4.321, 9.149, 19.22], [-0.986, 0.704, 19.627], [0.78, 7.201, 18.703], [2.544, 7.717, 23.258], [2.546, 4.912, 23.203], [0.98, 10.506, 19.021], [7.965, 9.664, 19.138], [-0.958, 10.158, 23.202], [2.545, 6.286, 21.732], [8.576, 3.082, 15.158], [4.529, 9.764, 17.363], [6.051, 2.471, 23.272], [2.547, 1.039, 21.744], [-0.952, 4.914, 23.199], [6.103, 4.257, 16.387], [4.3, 10.126, 21.253], [0.797, 7.405, 21.434], [4.301, 3.621, 22.838], [0.799, 2.153, 21.449], [6.572, 2.344, 15.796], [4.296, 7.399, 21.441], [7.111, 6.053, 17.304], [0.794, 10.129, 21.248], [7.799, 4.878, 21.248], [0.8, 3.625, 22.834], [4.3, 2.15, 21.456], [-0.571, 8.989, 16.407], [6.315, 7.639, 15.388], [7.797, 2.154, 21.452], [6.048, 1.036, 21.745], [5.69, 3.824, 18.514], [-0.644, 2.087, 16.266], [7.728, 0.663, 17.77], [0.796, 8.869, 22.827], [8.063, 3.722, 17.338], [4.336, 2.241, 19.015], [-0.954, 6.288, 21.726], [6.051, 4.912, 23.206], [7.791, 10.128, 21.251], [9.204, 2.161, 18.13], [7.896, 5.062, 19.062], [-0.953, 7.718, 23.254], [2.072, 3.955, 15.906], [-0.268, 3.717, 14.105], [0.61, 5.827, 15.145], [3.021, 3.745, 19.16], [8.974, 7.126, 15.617], [4.261, 1.842, 17.104], [1.697, 1.866, 16.265], [3.816, 6.632, 12.81], [0.6, 5.34, 17.802], [1.003, 4.108, 19.238], [0.435, 3.23, 11.634], [10.34, 7.088, 13.15], [2.8, 0.856, 19.59], [3.447, 7.878, 16.264], [2.306, 1.764, 10.437], [8.026, 6.516, 13.283], [5.768, 2.1, 13.54], [2.613, 3.587, 11.276]]}, "run_times": ["melt and quench of 2 cells with the learned potential PET-MAD, 64 runs (162 atoms): 1,955 to 5,903 s each on 4 vCPUs (AMD EPYC, Intel Xeon).", "r²SCAN relaxation, 127 runs (162 atoms): 81 to 926 s each on 16 vCPUs (AMD EPYC, Intel Xeon).", "HSE06 single point, 4 runs (162 atoms): 489 to 983 s each on 16 vCPUs (AMD EPYC, Intel Xeon)."]}